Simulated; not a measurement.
{"formula": "SmTl", "space_group": "Pm-3m", "property": "surface energy and work function", "of": {"face": "(1 0 0)", "terminations": ["Sm, with Tl at 1.92 Å beneath it as cut", "Tl, with Sm at 1.92 Å beneath it as cut"]}, "method": {"name": "r²SCAN on a slab", "program": "our DFT code", "known_error": "In our r²SCAN tests, work functions were 0.2 eV too low on average and up to 0.7 (37 faces of 16 crystals), and five elements' mean surface energies within 21% of measurement; compounds' are untested."}, "notes": ["The surface stress is rough: in our test on one face of a metal, it went from 0.8 to 1.9 N/m with the mesh and the thickness.", "The cut breaks 27.2 Sm–Tl (3.32 Å) and 6.8 Sm–Sm (3.84 Å) bonds per nm², for the two new faces together.", "The slab's two sides differ, so its energy and stress are their means, and any pair of numbers is in the order of the terminations.", "The slab is bare and stoichiometric. A learned potential (PET-OMat) chose its cut and starting positions, from which r²SCAN relaxed it, with its middle held. A reconstruction may have been missed, and no other thickness was tried.", "The values leave out spin–orbit coupling.", "The remaining notes are on the crystal's structure and ground state.", "Sm is calculated as trivalent, with its 4f electrons held in the core, so their moment and levels are left out. Its PAW file is pslibrary's, regenerated with an added f projector that was set by agreement with VASP.", "The ground state's values with spin–orbit coupling are our DFT code's without it, plus the changes that VASP finds in r²SCAN, since our DFT code can't add it with our PAW files that hold 4f electrons in the core."], "structure": {"cell": {"a": 3.835}, "sites": [["Sm", "1a", 0, 0, 0], ["Tl", "1b", 0.5, 0.5, 0.5]], "relaxed_in": "r²SCAN", "starting_structure": "a measured one from the Crystallography Open Database", "slab": {"atoms": 8, "thickness_A": 15.3, "surface_cell": {"a": 3.83, "b": 3.83, "gamma": 90.0}}}, "values": {"mean_surface_energy_J_per_m2": 1.12, "work_function_eV": [3.28, 4.09], "mean_tensile_surface_stress_averaged_over_directions_N_per_m": 0.6, "outer_atoms_move_out_from_slab_middle_A": [{"Sm": -0.1}, {"Tl": -0.11}]}, "ground_state": {"method": "r²SCAN", "program": "our DFT code", "energy_above_hull_meV_per_atom": 0, "magnetic_order_without_4f_moments": "none"}, "notes_on_the_results": {"notes": ["Another cut of this face gives 1.18 J/m²."]}, "run_times": {"this_property": ["The learned potential PET-OMat, first guess at the structure, which DFT may not use (2 atoms): 10 s on 4 vCPUs (AMD EPYC).", "The learned potential PET-OMat, screening and relaxations of candidate slabs, 3 runs (at most 112 atoms): from 24 s (1 face) to 51 s (8 faces) on 16 vCPUs, summing to 1.7 min.", "Our DFT code, r²SCAN relaxation in a fixed cell, 4 runs (cell with vacuum): from 12 s (12 atoms, 70 k-points, 4 steps) to 79 s (28 atoms, 28 k-points, 5 steps) on 16 vCPUs, summing to 2.1 min.", "Our DFT code, r²SCAN relaxation in a fixed cell (8 atoms, 100 k-points, cell with vacuum, 4 steps): 23 s on 4 vCPUs (AMD EPYC).", "Our DFT code, r²SCAN single point, 3 runs (cell with vacuum): from 9 s (12 atoms, 150 k-points) to 30 s (28 atoms, 60 k-points) on 16 vCPUs (AMD EPYC), summing to 68 s.", "Our DFT code, r²SCAN single point, 7 runs: from 8 s (2 atoms, 3,825 k-points) to 30 s (14 atoms, 100 k-points, cell with vacuum) on 4 vCPUs (AMD EPYC), summing to 2.2 min.", "Together these used 90 vCPU-minutes.", "These runs were for 5 cuts of its faces together."]}}